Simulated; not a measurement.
{"formula": "CsAgI2Br6", "space_group": "P1", "property": "one free layer's structure and bands, and the energy to peel it off the crystal", "method": {"name": "r²SCAN+rVV10", "program": "dft", "known_error": "In our tests its exfoliation energies lay within the wide scatter of measurements for three crystals and 35% under the one measurement for a fourth, the gaps of 11 monolayers were on average a fifth narrower than tunnelling spectra give on a substrate (which itself narrows them), and the ionisation energies of three dichalcogenides were within 0.15 eV of the usual values on a substrate, so that with the narrow gaps their affinities came out 0.4 to 0.6 eV too large, while wide-gap BN's ionisation energy was 1.5 eV too small."}, "notes": ["Energies are for each Å² that the layer has in the crystal.", "A layer's two faces differ, and the crystal's layers all point one way, so the free layer's energy includes that of the field across it, which the crystal lacks.", "Here k is in the reciprocal vectors of the layer's cell.", "The layer is polar, so its ionisation energies and affinities are for its lower face and then its upper one, by the heights in its structure.", "The layer's values leave out spin–orbit coupling, which can narrow a gap by several tenths of an eV, and move its edges, where they have I states.", "The shortest contact between the crystal's layers is Br–Br.", "The layer was relaxed with about 14 Å of vacuum between its images, keeping its symmetry, and wasn't tested for distortions or unstable vibrations. Its cell is converged to about 0.3% by its stress, with any steps made between relaxations in fixed cells.", "The space group and the ground state are the bulk crystal's, as are the sizes of the errors in the later notes, though their warnings about the method hold for the layer too.", "The remaining notes are on the crystal's structure and ground state.", "r²SCAN+rVV10 puts Cu's and Ag's filled d levels too high, so such a compound's gap is typically 1 to 2 eV too narrow, and can close.", "With spin–orbit coupling a gap in r²SCAN+rVV10 is usually too narrow, so it needn't be nearer the real one than the gap without."], "caution": "Some of these results are doubtful; see the notes after them.", "structure": {"free_layer": {"layer_group_in_its_standard_setting": "p1", "cell": {"a": 6.31, "b": 7.75, "gamma": 103.57}, "columns": ["element", "x", "y", "height_Å"], "atoms": [["Cs", 0.0511, 0.0811, 0.104], ["Ag", 0.1985, 0.6143, -1.242], ["I", 0.6382, 0.1196, -2.737], ["I", 0.4958, 0.935, 2.147], ["Br", 0.2356, 0.8946, -2.836], ["Br", 0.049, 0.3411, -2.805], ["Br", 0.6567, 0.629, -1.241], ["Br", 0.6829, 0.4357, 0.656], ["Br", 0.1929, 0.6486, 1.405], ["Br", 0.7711, 0.2544, 2.836]], "relaxed_in": "r²SCAN+rVV10"}, "bulk_crystal": {"cell": {"a": 6.392, "b": 8.347, "c": 8.354, "alpha": 58.79, "beta": 73.87, "gamma": 84.43}, "sites": [["Cs", "1a", 0, 0, 0], ["Ag", "1a", 0.1316, 0.7453, 0.6632], ["I", "1a", 0.4022, 0.2044, 1.1189], ["I", "1a", 0.5463, 0.5903, 0.2321], ["Br", "1a", -0.049, 0.5459, 1.0389], ["Br", "1a", 0.1302, 0.1186, 0.4622], ["Br", "1a", 0.1406, 0.6055, 0.4399], ["Br", "1a", 0.5789, 0.7557, 0.6558], ["Br", "1a", 0.5834, 0.0219, 0.702], ["Br", "1a", 0.6257, 0.3196, 0.7397]], "relaxed_in": "r²SCAN+rVV10", "starting_structure": "a calculated one from the Alexandria database"}}, "values": {"exfoliation_energy_meV_per_Å2": null, "exfoliation_energy_without_relaxing_the_layer_meV_per_Å2": 14.1, "layer_band_gap_eV": null, "layer_spacing_in_the_crystal_Å": 7.13, "shortest_contact_between_layers_Å": 3.33}, "ground_state": {"method": "r²SCAN+rVV10", "program": "dft", "energy_above_hull_meV_per_atom": 68, "magnetic_order": "none"}, "notes_on_the_results": {"notes": ["As the free layer relaxes it breaks or forms bonds (Ag–Cs goes from 5.09 to 4.16 Å), so it's no longer the crystal's layer. So the relaxed layer's figures are unreliable, and none is given as a value. Its structure is given as its runs left it.", "The layer changes its shape when it's freed, with atoms moving by up to 0.6 Å.", "The layer's gap comes out indirect, with its valence top at a point near k = (0.29, −0.1) and its conduction bottom at k = (0, 0.5), but by under 0.1 eV, too little for the method to settle.", "The layer's gap in HSE06 isn't given, since that is set up only for a layer with a gap of its own whose two faces' vacuum levels differ by under 0.5 eV.", "In the DFT code's r²SCAN+rVV10, with no dipole correction, the layer's gap is 1.63 eV with spin–orbit coupling and 1.76 eV without. Without the dipole correction, the field of the layer's images can move both these results, so neither can be set against the 1.73 eV that it has with that correction.", "The gap with spin–orbit coupling isn't given as a value, since its run lacks a dipole correction.", "The remaining notes are on the crystal's structure and ground state.", "The crystal's relaxation moved far from the starting structure.", "Started from a learned potential's guess instead, DFT relaxes the crystal into another form, with space group P1 and 36.49 Å³ per atom, which is 8 meV per atom lower, and which the energy above the hull doesn't count."]}, "run_times": {"this_property": ["r²SCAN+rVV10 single point, 9 runs (10 atoms): from 24 s (48 k-points) to 32 s (12 k-points, cell with vacuum) on 4 vCPUs (Intel Xeon), summing to 4.1 min.", "r²SCAN+rVV10 relaxation in a fixed cell, 10 runs (10 atoms, 12 k-points, cell with vacuum): from 15 s to 41 s (both of those: 6 steps) on 16 vCPUs, summing to 4.3 min.", "r²SCAN+rVV10 single point with band energies, 4 runs (10 atoms, 12 k-points, cell with vacuum): from 26 s (bands at 30 k-points) to 54 s (bands at 80 k-points) on 16 vCPUs (Intel Xeon), summing to 2.6 min.", "r²SCAN+rVV10+SOC single point with band energies, 2 runs (10 atoms, 12 k-points, cell with vacuum): 35 s (bands at 14 k-points) and 40 s (with a search for the band edges over many further k-points) on 16 vCPUs (Intel Xeon).", "Together these used 2.5 vCPU-hours."]}}